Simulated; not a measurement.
{"material": "amorphous SiO₂/largely crystalline HfO₂ with an oxide layer of 75% Ba and 25% Lu", "family": "dipole layers between amorphous silica and largely crystalline hafnia", "design": {"dopant": "Ba", "codopant": "Lu", "share": 25}, "added_cations_1e14_per_cm2": {"Ba": 5.44, "Lu": 1.81}, "method": "Learned potentials made this structure. NEP89 quenched the two films, and PET-MAD relaxed them, and then, with every mass set to 25 u, melted the middle of the stack at 5000 K, held it at 3200 K for 4.5 ps, cooled it to 1400 K in 9 ps and then to 100 K, and relaxed it. r²SCAN at 500 eV (PAW, Γ point, dipole correction) then relaxed it for up to 12 steps, towards 0.12 eV/Å. Atoms tagged 0 stayed where the potentials put them, and those tagged 2 moved as one body. The undoped stacks' and crystalline oxides' values were calculated beforehand in the DFT code, with the same PAW files. A threshold shift is the vacuum step of a blank, which is the same stack with a layer of HfO₂, less this stack's.", "check_against_measurements": "This method missed its check: for six elements, differences between mean shifts were 0.32 V off, where 0.25 was allowed and predicting no change gives 0.44. That supports a large change's direction, and not its size. The other quantities are unchecked. No measured shift was compared for Ba. No measured shift was compared for Lu.", "limits": "There is no silicon channel, gate metal or fixed charge, and the layer was put at the interface by hand. The potentials have no explicit long-range electrostatics. PET-MAD's energies favour large dipoles more than r²SCAN's do, so it probably exaggerates differences between layers. The slab's free faces can set its gap. The melt's height is fixed by an assumed volume for each oxide, which the added thickness mostly repeats.", "note": "This is one small glass. Its step scatters from glass to glass by 0.6 to 1.2 V, depending on the layer, so only the mean of many is a prediction. A state's shares are as the DFT code divides it among the atoms, and another division would give other shares.", "zero_of_the_shifts": "The blank only adds HfO₂ to HfO₂, which should shift nothing, yet its vacuum step lies 0.26 ± 0.05 V from that of the stack with no layer, for an unknown cause. So the zero of these shifts is unsure by about that much, and those from the blank were mostly more negative than the measured ones.", "threshold_shift_of_all_cells_V": {"mean": -1.091, "standard_error": 0.083, "cells": 128, "mean_from_the_stack_with_no_layer": -0.827}, "r2SCAN": {"vacuum_step_hafnia_less_silica_eV": 1.164, "slab_gap_eV": 3.482, "highest_filled_state_shares": {"Si": 0.0, "O": 0.95, "Hf": 0.04, "Ba": 0.01, "Lu": 0.0}, "lowest_empty_state_shares": {"Si": 0.24, "O": 0.7, "Hf": 0.01, "Ba": 0.04, "Lu": 0.01}, "threshold_shift_V": -2.704, "largest_force_left_eV_per_angstrom": 0.113, "dopants": {"Ba": {"effective_coordination_number": 5.62, "oxygen_bond_angstrom": 2.705, "share_of_its_oxygens_on_Si": 0.43, "share_of_its_oxygens_on_Hf": 0.67}, "Lu": {"effective_coordination_number": 4.76, "oxygen_bond_angstrom": 2.205, "share_of_its_oxygens_on_Si": 0.82, "share_of_its_oxygens_on_Hf": 0.18}}, "Si_O_Si_bridges": 42, "oxygens_on_one_Si": 12, "O_O_bonds": 0}, "structure_from_the_learned_potentials": {"cell_angstrom": [10.5, 10.5, 30.0], "elements": "Si O Si O O O O Si Si Si O Si Si O O O O O Si O O O Si Si O O Si O O Si Si O Si O O O O O Si O O Si O O O O O Si Si O O O O Si Si O O O O O O Si Si O O O O Si O Si O O O Hf Hf O Hf Hf O Hf Hf O O O O O O O O O Hf Hf Hf O O O O O O O Hf Hf Hf Hf O O O O Hf O O O Hf O O Hf O O O O O Hf O O O O O Hf O O O O Hf O Hf Hf Hf Hf O O O O O Hf Ba O O Ba Ba Lu O Lu O O Ba Ba O O O Ba O", "tags": "11111001000011011001110101010110000100111000010100101100000111001011101122211121121121111122211112121112121211111212221211212212111211111211122111111111111111111", "positions_angstrom": [[6.87, 6.289, 10.068], [3.328, 0.339, 14.734], [1.512, 4.431, 10.812], [5.109, 1.804, 13.043], [7.005, 0.607, 9.458], [4.228, 0.771, 6.176], [3.615, 0.023, 8.531], [9.922, 6.442, 10.242], [8.544, 1.323, 6.292], [1.654, 8.799, 6.796], [7.317, 7.693, 6.273], [6.32, 3.353, 6.328], [5.539, 6.773, 14.031], [7.884, 2.98, 9.995], [10.498, 6.438, 8.717], [5.301, 7.282, 15.477], [8.37, 6.272, 10.668], [3.289, 8.769, 6.627], [4.272, 9.977, 7.146], [6.072, 7.731, 10.381], [1.43, 0.84, 12.804], [5.908, 8.049, 13.054], [1.027, 1.058, 6.008], [6.612, 2.204, 9.311], [3.034, 5.487, 8.193], [5.48, 2.21, 10.552], [7.544, 6.204, 6.916], [10.315, 7.9, 10.794], [8.376, 9.32, 8.156], [5.878, 1.139, 11.759], [8.443, 2.58, 11.514], [3.107, 3.1, 7.302], [0.102, 6.146, 7.138], [7.594, 2.522, 5.744], [7.888, 10.376, 5.876], [9.986, 2.147, 11.426], [9.104, 5.886, 6.609], [1.35, 9.315, 8.338], [4.665, 1.238, 14.637], [9.521, 10.328, 10.271], [0.098, 5.223, 11.087], [2.081, 4.222, 7.837], [1.308, 1.248, 7.613], [0.946, 4.78, 6.83], [2.177, 1.953, 5.229], [1.795, 3.138, 11.707], [8.712, 1.345, 7.936], [6.342, 8.699, 11.665], [7.343, 9.203, 6.876], [6.665, 4.953, 6.336], [7.494, 1.292, 12.033], [1.139, 9.95, 5.749], [5.502, 10.086, 11.539], [2.717, 6.372, 12.861], [8.544, 0.18, 9.06], [5.803, 9.532, 7.268], [6.145, 2.661, 7.807], [0.892, 7.412, 6.488], [7.179, 6.339, 8.495], [8.013, 3.744, 12.526], [1.428, 3.847, 9.303], [1.078, 1.665, 11.536], [2.012, 0.276, 8.724], [4.918, 3.121, 5.491], [2.581, 5.58, 11.357], [10.025, 1.533, 5.647], [1.644, 0.876, 10.169], [9.526, 9.162, 11.458], [1.734, 5.702, 13.975], [3.613, 2.255, 6.002], [5.931, 5.18, 10.702], [7.926, 8.929, 11.727], [2.04, 9.593, 22.922], [9.046, 7.922, 24.052], [0.307, 5.485, 22.444], [2.011, 6.831, 18.397], [9.047, 2.568, 21.844], [8.88, 2.382, 17.994], [9.055, 4.496, 22.949], [1.993, 6.166, 15.961], [5.6, 7.797, 20.261], [7.297, 6.677, 24.18], [5.172, 6.91, 18.526], [7.306, 1.025, 21.685], [5.544, 1.53, 23.626], [0.322, 8.86, 20.647], [5.499, 9.634, 19.136], [4.14, 1.112, 17.79], [8.991, 7.688, 15.765], [3.808, 3.57, 21.372], [3.787, 0.194, 23.459], [7.288, 0.194, 23.471], [5.543, 7.93, 24.046], [3.77, 8.848, 20.665], [3.716, 6.192, 20.51], [2.075, 1.581, 19.899], [2.07, 4.198, 18.808], [3.798, 9.116, 24.762], [7.477, 8.906, 20.431], [9.047, 1.526, 23.642], [0.402, 0.315, 19.586], [3.802, 5.258, 18.637], [3.775, 0.347, 19.701], [3.807, 5.489, 22.442], [3.51, 5.235, 16.627], [2.046, 1.53, 23.624], [7.318, 6.347, 20.457], [2.035, 7.023, 22.245], [0.392, 5.282, 18.707], [3.791, 1.034, 21.664], [8.932, 1.544, 19.879], [10.483, 10.064, 15.63], [2.053, 2.564, 21.779], [5.557, 4.502, 22.939], [9.257, 4.156, 18.736], [0.286, 0.192, 23.469], [5.537, 7.022, 22.24], [3.796, 6.675, 24.183], [7.262, 1.055, 17.88], [0.292, 9.112, 24.771], [0.12, 1.525, 17.836], [7.099, 0.309, 19.751], [7.286, 9.115, 24.771], [9.587, 6.974, 18.408], [2.056, 4.5, 22.941], [0.297, 6.671, 24.189], [7.311, 3.556, 21.406], [7.312, 5.486, 22.442], [0.29, 3.551, 21.374], [0.41, 5.207, 16.545], [2.524, 7.941, 12.771], [5.545, 9.595, 22.91], [5.741, 2.304, 17.158], [0.337, 6.204, 20.524], [10.318, 8.554, 16.92], [9.137, 7.755, 20.238], [5.551, 2.592, 21.842], [2.042, 7.925, 24.051], [5.238, 3.898, 18.24], [1.688, 8.123, 15.913], [0.251, 0.995, 21.613], [9.049, 7.019, 22.244], [9.04, 9.589, 22.925], [2.08, 7.852, 20.244], [7.282, 5.748, 17.566], [4.298, 5.924, 13.241], [10.12, 9.421, 12.883], [9.332, 5.51, 14.22], [3.423, 7.328, 9.539], [1.495, 9.669, 14.056], [5.546, 1.614, 19.981], [5.898, 4.218, 12.555], [4.6, 2.666, 15.432], [5.906, 0.495, 15.348], [8.134, 9.906, 14.645], [4.245, 9.062, 16.835], [9.546, 9.575, 18.521], [6.702, 5.649, 13.856], [7.566, 3.247, 16.636], [2.194, 2.434, 16.785], [2.072, 9.686, 18.931]]}, "structure_after_r2SCAN": {"cell_angstrom": [10.5, 10.5, 30.0], "elements": "Si O Si O O O O Si Si Si O Si Si O O O O O Si O O O Si Si O O Si O O Si Si O Si O O O O O Si O O Si O O O O O Si Si O O O O Si Si O O O O O O Si Si O O O O Si O Si O O O Hf Hf O Hf Hf O Hf Hf O O O O O O O O O Hf Hf Hf O O O O O O O Hf Hf Hf Hf O O O O Hf O O O Hf O O Hf O O O O O Hf O O O O O Hf O O O O Hf O Hf Hf Hf Hf O O O O O Hf Ba O O Ba Ba Lu O Lu O O Ba Ba O O O Ba O", "tags": "11111001000011011001110101010110000100111000010100101100000111001011101122211121121121111122211112121112121211111212221211212212111211111211122111111111111111111", "positions_angstrom": [[6.906, 6.204, 10.084], [3.442, 0.377, 14.619], [1.597, 4.445, 10.785], [5.145, 1.747, 12.896], [7.006, 0.589, 9.425], [4.228, 0.771, 6.176], [3.615, 0.023, 8.531], [9.966, 6.438, 10.249], [8.544, 1.323, 6.292], [1.654, 8.799, 6.796], [7.317, 7.693, 6.273], [6.32, 3.353, 6.328], [5.716, 6.784, 13.993], [7.931, 2.945, 9.952], [10.498, 6.438, 8.717], [5.503, 7.326, 15.426], [8.42, 6.235, 10.656], [3.289, 8.769, 6.627], [4.272, 9.977, 7.146], [6.078, 7.631, 10.393], [1.469, 0.916, 12.81], [6.145, 8.055, 13.035], [1.027, 1.058, 6.008], [6.634, 2.2, 9.29], [3.034, 5.487, 8.193], [5.482, 2.164, 10.468], [7.544, 6.204, 6.916], [10.38, 7.91, 10.729], [8.376, 9.32, 8.156], [5.925, 1.081, 11.641], [8.475, 2.553, 11.482], [3.107, 3.1, 7.302], [0.102, 6.146, 7.138], [7.594, 2.522, 5.744], [7.888, 10.376, 5.876], [10.032, 2.174, 11.398], [9.104, 5.886, 6.609], [1.35, 9.315, 8.338], [4.784, 1.253, 14.492], [9.614, 10.37, 10.191], [0.2, 5.258, 11.086], [2.081, 4.222, 7.837], [1.308, 1.248, 7.613], [0.946, 4.78, 6.83], [2.177, 1.953, 5.229], [1.868, 3.154, 11.68], [8.712, 1.345, 7.936], [6.437, 8.666, 11.599], [7.343, 9.203, 6.876], [6.665, 4.953, 6.336], [7.54, 1.238, 11.935], [1.139, 9.95, 5.749], [5.551, 10.02, 11.454], [2.864, 6.402, 12.766], [8.544, 0.18, 9.06], [5.803, 9.532, 7.268], [6.145, 2.661, 7.807], [0.892, 7.412, 6.488], [7.179, 6.339, 8.495], [8.038, 3.677, 12.521], [1.434, 3.83, 9.29], [1.122, 1.702, 11.524], [2.012, 0.276, 8.724], [4.918, 3.121, 5.491], [2.713, 5.548, 11.294], [10.025, 1.533, 5.647], [1.685, 0.88, 10.169], [9.609, 9.188, 11.364], [1.893, 5.771, 13.883], [3.613, 2.255, 6.002], [6.026, 5.06, 10.728], [8.007, 8.941, 11.525], [2.301, 9.63, 22.629], [9.307, 7.958, 23.759], [0.568, 5.522, 22.151], [2.236, 6.822, 18.048], [9.307, 2.614, 21.56], [9.134, 2.394, 17.711], [9.317, 4.532, 22.656], [2.18, 6.186, 15.924], [5.861, 7.85, 19.99], [7.558, 6.714, 23.887], [5.402, 6.932, 18.282], [7.562, 1.079, 21.395], [5.805, 1.566, 23.333], [0.594, 8.908, 20.384], [5.761, 9.668, 18.857], [4.379, 1.175, 17.524], [9.177, 7.647, 15.582], [4.076, 3.623, 21.057], [4.048, 0.231, 23.166], [7.549, 0.23, 23.178], [5.805, 7.967, 23.752], [4.014, 8.898, 20.383], [3.922, 6.24, 20.218], [2.328, 1.594, 19.609], [2.336, 4.223, 18.6], [4.06, 9.153, 24.469], [7.72, 8.949, 20.201], [9.308, 1.562, 23.349], [0.66, 0.34, 19.334], [4.085, 5.257, 18.38], [4.046, 0.398, 19.443], [4.068, 5.525, 22.149], [3.747, 5.212, 16.369], [2.307, 1.566, 23.331], [7.583, 6.4, 20.146], [2.296, 7.06, 21.952], [0.612, 5.226, 18.526], [4.06, 1.104, 21.378], [9.191, 1.566, 19.591], [10.589, 10.083, 15.467], [2.317, 2.615, 21.494], [5.818, 4.539, 22.646], [9.467, 4.148, 18.517], [0.547, 0.228, 23.176], [5.798, 7.059, 21.947], [4.057, 6.712, 23.89], [7.527, 1.067, 17.58], [0.553, 9.148, 24.478], [0.359, 1.523, 17.555], [7.376, 0.332, 19.475], [7.547, 9.151, 24.478], [9.865, 6.966, 18.162], [2.317, 4.536, 22.648], [0.558, 6.708, 23.896], [7.572, 3.605, 21.11], [7.573, 5.523, 22.149], [0.55, 3.616, 21.041], [0.64, 5.078, 16.373], [2.688, 7.958, 12.51], [5.806, 9.631, 22.617], [5.999, 2.317, 16.915], [0.617, 6.276, 20.249], [10.492, 8.549, 16.728], [9.388, 7.811, 19.971], [5.817, 2.631, 21.558], [2.304, 7.962, 23.758], [5.53, 3.937, 17.98], [1.832, 8.148, 15.666], [0.51, 1.061, 21.326], [9.31, 7.055, 21.951], [9.301, 9.626, 22.632], [2.338, 7.876, 19.963], [7.524, 5.791, 17.359], [4.452, 6.001, 13.167], [10.207, 9.457, 12.776], [9.48, 5.354, 14.215], [3.424, 7.381, 9.59], [1.596, 9.671, 13.959], [5.821, 1.648, 19.672], [5.928, 4.149, 12.664], [4.829, 2.745, 15.174], [6.036, 0.524, 15.188], [8.241, 9.885, 14.561], [4.341, 9.108, 16.662], [9.712, 9.565, 18.337], [6.827, 5.616, 13.851], [7.842, 3.272, 16.32], [2.417, 2.512, 16.565], [2.312, 9.692, 18.629]]}, "run_times": ["melt and quench of 2 cells with the learned potential PET-MAD, 64 runs (161 atoms): 1,954 to 5,116 s each on 4 vCPUs (AMD EPYC, Intel Xeon).", "r²SCAN relaxation, 128 runs (161 atoms): 110 to 1,022 s each on 16 vCPUs (AMD EPYC, Intel Xeon).", "HSE06 single point, 4 runs (161 atoms): 421 to 685 s each on 16 vCPUs (AMD EPYC, Intel Xeon)."]}